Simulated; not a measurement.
{"formula": "Sc2RuZn3", "space_group": "R-3m", "property": "relaxed structure and formation energy", "method": {"name": "r²SCAN", "program": "dft", "known_error": "On alloys and other crystals with few anions or none in our tests, it missed measured formation enthalpies by 0.05 eV per atom and volumes by 1.5% on average. Its competing phases and elements may have used one too. Put on one zero, their energies agreed within 0.13 meV per atom in nine of ten, but about one magnetic run in fifty ended in another state."}, "notes": ["A learned potential took the relaxation's first steps, and DFT finished it. No distortion of lower symmetry was looked for, except any that an order of spins or orbitals brings, so the crystal may be unstable against one.", "The hull is built from a list of measured and predicted phases of these elements, in the same method. Most of those were relaxed by a learned potential and then loosely by DFT, which in a few left the potential's cell as it was.", "In our tests the cohesive energies of 22 transition metals missed by 0.4 eV per atom on average, and a compound carries its elements' errors in proportion.", "The states at the Fermi level are averaged over about 0.1 eV.", "The formation energy is relative to hcp Sc (ferromagnetic in r²SCAN, unlike the real metal; the moments lower that metal by about 40 meV per Sc atom), hcp Ru and hcp Zn.", "Our list of phases has no other structure of this formula, so none was compared."], "structure": {"cell": {"a": 5.074, "c": 13.049}, "sites": [["Sc", "6c", 0, 0, 0.3729], ["Ru", "3a", 0, 0, 0], ["Zn", "9d", 0.5, 0, 0.5]], "relaxed_in": "r²SCAN", "before_relaxation": {"source": "a calculated one from the Alexandria database", "space_group": "R-3m", "cell": {"a": 5.118, "c": 13.143}, "sites": [["Sc", "6c", 0, 0, 0.3729], ["Ru", "3a", 0, 0, 0], ["Zn", "9d", 0.5, 0, 0.5]]}}, "values": {"formation_energy_eV_per_atom": -0.463, "energy_above_hull_meV_per_atom": 6, "cohesive_energy_eV_per_atom": 3.59, "band_gap_eV": 0.0, "states_at_fermi_level_per_eV_per_atom": 0.56, "unenhanced_sommerfeld_coefficient_mJ_per_K2_per_mol_of_atoms": 1.33, "density_g_per_cm3": 6.63, "volume_Å3_per_atom": 16.16, "magnetic_order": "none", "dimensions_of_bonding": 3, "is_polar": false, "nearest_neighbours_Å": {"Zn–Zn": 2.54, "Ru–Zn": 2.62, "Sc–Ru": 2.97}, "neighbours": {"Sc": "3 Ru at 2.97 Å, 9 Zn (6 at 3.03 and 3 at 3.06 Å) and 4 Sc (3 at 3.11 and 1 at 3.32 Å)", "Ru": "6 Zn at 2.62 Å and 6 Sc at 2.97 Å [icosahedron]", "Zn": "4 Zn at 2.54 Å, 2 Ru at 2.62 Å and 6 Sc (4 at 3.03 and 2 at 3.06 Å) [icosahedron]"}, "lowest_mixture_of_other_formulas": [{"formula": "Sc2RuZn4", "space_group": "P4/nmm", "share_of_atoms": 0.778, "formation_energy_eV_per_atom": -0.442, "structure_is_by_analogy": true}, {"formula": "Sc2RuZn", "space_group": "P4/mmm", "share_of_atoms": 0.222, "formation_energy_eV_per_atom": -0.561, "structure_is_by_analogy": true}], "energy_above_that_mixture_meV_per_atom": 6}, "notes_on_the_results": {"notes": ["The relaxed crystal is itself among the listed phases, one from Alexandria.", "No lower state came from starting with parallel or opposed spins."]}, "run_times": {"relaxation_and_ground_state": ["The learned potential PET-MAD, first guess at the structure, which DFT may not use (6 atoms): 16 s on 4 vCPUs (AMD EPYC).", "r²SCAN single point, 11 runs: from 6 s (6 atoms, 400 k-points, light settings) to 40 s (12 atoms, 200 k-points, spin-polarised, light settings) on 4 vCPUs, summing to 2.6 min.", "r²SCAN single point (6 atoms, 1,024 k-points): 3 s on one H100 GPU.", "r²SCAN relaxation (6 atoms, 432 k-points, 7 steps): 9 s on 4 vCPUs (AMD EPYC 9R45).", "r²SCAN single point with band energies (6 atoms, 448 k-points, bands at 247 k-points): 18 s on 4 vCPUs (AMD EPYC).", "Together these used 13 vCPU-minutes and 3 s of an H100."]}}